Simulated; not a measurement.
{"formula": "Li2PbGeS4", "space_group": "I-42m", "property": "infrared spectrum", "method": {"name": "r²SCAN, from the harmonic vibrations at Γ and the Born charges", "program": "dft", "known_error": "In our tests of r²SCAN on 200 measured infrared and Raman lines of 41 crystals, half of the frequencies were within 1.6% and nine in ten within 7%, soft ones worst, but no intensity was compared with a measurement."}, "notes": ["By symmetry, the optical modes are 2A1 + 2B1, seen in Raman spectra alone; 4B2 + 6E, seen in both Raman and infrared spectra; and A2, seen in neither.", "Only a few kinds of bond are examined in naming a mode's motion, so it may also stretch others.", "The lines are at their harmonic, transverse frequencies. Stability away from Γ wasn't calculated. Intensities are areas, averaged over directions and for a mole of the formula as it's written. A relative one has the largest as 100, and is null where symmetry forbids the line. Brackets give the direction of the field that is absorbed. Only the main shares of the kinetic energy are given.", "The values leave out spin–orbit coupling.", "The remaining notes are on the crystal's structure and ground state.", "The gap in r²SCAN is typically 20 to 30% too narrow, by our tests.", "With spin–orbit coupling a gap in r²SCAN is usually too narrow, so it needn't be nearer the real one than the gap without."], "caution": "Some of these results are doubtful; see the notes after them.", "values": {"infrared_active_lines": 10, "strongest_line_cm-1": 376, "its_intensity_km_per_mol": 1665, "total_intensity_km_per_mol": 3845, "highest_polar_longitudinal_frequency_cm-1": 440, "lines": [{"frequency_cm-1": 13, "symmetry": "E (⊥ c)", "relative_intensity": 37, "raman_active": true, "kinetic_energy": "Pb 45%, S 40%"}, {"frequency_cm-1": 49, "symmetry": "B2 (∥ c)", "relative_intensity": 13, "raman_active": true, "kinetic_energy": "Pb 51%, S 31%, Ge 17%"}, {"frequency_cm-1": 106, "symmetry": "E (⊥ c)", "relative_intensity": 9, "raman_active": true, "kinetic_energy": "S 88%", "motion": "turns GeS₄ groups"}, {"frequency_cm-1": 183, "symmetry": "A1", "relative_intensity": null, "raman_active": true, "kinetic_energy": "S 100%", "motion": "bends GeS₄ groups"}, {"frequency_cm-1": 185, "symmetry": "E (⊥ c)", "relative_intensity": 6, "raman_active": true, "kinetic_energy": "S 53%, Ge 36%", "motion": "bends GeS₄ groups"}, {"frequency_cm-1": 188, "symmetry": "B2 (∥ c)", "relative_intensity": 34, "raman_active": true, "kinetic_energy": "S 48%, Li 39%", "motion": "bends GeS₄ groups"}, {"frequency_cm-1": 192, "symmetry": "A2", "relative_intensity": null, "raman_active": false, "kinetic_energy": "S 100%", "motion": "turns GeS₄ groups"}, {"frequency_cm-1": 211, "symmetry": "B1", "relative_intensity": null, "raman_active": true, "kinetic_energy": "S 67%, Li 33%", "motion": "bends GeS₄ groups"}, {"frequency_cm-1": 216, "symmetry": "B2 (∥ c)", "relative_intensity": 0, "raman_active": true, "kinetic_energy": "Li 56%, Ge 25%, S 19%"}, {"frequency_cm-1": 255, "symmetry": "B1", "relative_intensity": null, "raman_active": true, "kinetic_energy": "Li 67%, S 33%"}, {"frequency_cm-1": 360, "symmetry": "E (⊥ c)", "relative_intensity": 0, "raman_active": true, "kinetic_energy": "Li 98%"}, {"frequency_cm-1": 364, "symmetry": "A1", "relative_intensity": null, "raman_active": true, "kinetic_energy": "S 100%", "motion": "stretches Ge–S symmetrically"}, {"frequency_cm-1": 376, "symmetry": "E (⊥ c)", "relative_intensity": 100, "raman_active": true, "kinetic_energy": "Li 75%, S 21%"}, {"frequency_cm-1": 389, "symmetry": "E (⊥ c)", "relative_intensity": 18, "raman_active": true, "kinetic_energy": "S 68%, Ge 25%", "motion": "stretches Ge–S antisymmetrically"}, {"frequency_cm-1": 391, "symmetry": "B2 (∥ c)", "relative_intensity": 13, "raman_active": true, "kinetic_energy": "S 72%, Ge 28%", "motion": "stretches Ge–S antisymmetrically"}]}, "structure": {"cell": {"a": 6.523, "c": 7.872}, "sites": [["Li", "4d", 0, 0.5, 0.25], ["Pb", "2a", 0, 0, 0], ["Ge", "2b", 0, 0, 0.5], ["S", "8i", 0.197, 0.197, 0.3388]], "relaxed_in": "r²SCAN", "starting_structure": "a measured one from the Crystallography Open Database"}, "ground_state": {"method": "r²SCAN", "program": "dft", "energy_above_hull_meV_per_atom": 0, "magnetic_order": "none"}, "notes_on_the_results": {"notes": ["The Born charges, as means over directions and each element's atoms, are 1.05 for Li, 4.34 for Pb, 2.94 for Ge and −2.34 for S. A line's dipole needn't follow from the mean Born charges, since their principal values run from −3.42 to −1.43 for S.", "The polar mode at 13 cm⁻¹ is so soft that a small error in the forces would move it far.", "The lowest vibration at Γ, at 13 cm⁻¹, is too near zero to tell whether the crystal would distort."]}, "run_times": {"this_property": ["r²SCAN DFPT Γ-point phonons, permittivity and Born charges with their ground state (8 atoms, 5×5×5 k-mesh, further k-points of its own for the field's response): 23 s on 16 vCPUs (AMD EPYC).", "r²SCAN DFPT Γ-point phonons with their ground state (8 atoms, 7×7×7 k-mesh): 25 s on 16 vCPUs (AMD EPYC).", "Together these used 13 vCPU-minutes."]}}